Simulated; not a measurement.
{"material": "amorphous Zr₀.₉Al₀.₁O₁.₉₅ on Si", "family": "amorphous insulators on silicon, germanium and other cubic channels", "design": {"channel": "Si", "host": "Zr", "guest": "Al", "share": 0.1, "nitrogen": 0}, "what": "one cell of amorphous Zr₀.₉Al₀.₁O₁.₉₅", "formula": "Al4Zr31O68", "method": "Quenched from the melt with the learned potential PET-MAD, which also gave the vibrations, and relaxed with its cell in r²SCAN (our DFT code). The gap with vibrations is from one snapshot, so its difference from the gap at rest is noisy. A gap is at Γ. It passes over one filled level for every 20 anions, and up to as many empty ones that are spread over fewer than ten atoms. The optical permittivity is from r²SCAN in VASP.", "check_against_measurements": {"summary": "This method failed its check, against internal photoemission from one group on 12 channels and photoemission from seven groups on silicon. Between channels, a change in the insulator's conduction edge over the channel's valence edge was 0.68 eV off (root mean square), where 0.5 was allowed and predicting no change gives 0.70. A change of insulator was 0.69 eV off for electrons, against 0.64, and 0.87 for holes, against 0.92. Without silica, both were about twice as far off as predicting no change. Against internal photoemission, the conduction edges of insulators other than silica lay 0.5 eV too low on silicon, on average, and 0.5 eV too high on germanium. Barriers for holes were 0.7 eV too high on average, and Al₂O₃'s and HfO₂'s on silicon 0.9 to 2.3 eV too high. Nine of the alloy channels weren't compared, SiGe among them. The channel's gap, which the barrier for electrons subtracts, is unchecked, as are the density, the permittivity and the bonds.", "properties": {}}, "caveats": ["By our own rule, a cell is partly crystallised if its cations' strongest Bragg peak is over half a perfect crystal's. Glassy ones have 0.15 to 0.4 of it, and some lie between.", "The hybrid's gaps of these glasses can miss those of real films by about 2 eV either way. Silica's is 9.9 eV against a measured 8.9 (Afanas'ev and Stesmans, 2000)."], "quench_ps": 14.1, "partly_crystallised": false, "density_g_cm3": 5.188, "optical_permittivity_zz": 4.362, "gap_ev": {"r2scan": 4.375, "hse06": 5.46, "dielectric_dependent_pbe0": 6.029, "dielectric_dependent_pbe0_with_vibrations": 5.649}, "cations": {"Al": {"anions_around": 4.75, "median_bond_angstrom": 1.783}, "Zr": {"anions_around": 6.645, "median_bond_angstrom": 2.126}}, "largest_force_left_ev_angstrom": 0.035, "structure_from_learned_potential": {"lattice_angstrom": [[10.897, 0.0, 0.0], [0.0, 10.897, 0.0], [0.0, 0.0, 10.897]], "sites_fractional": [["O", 0.1437, 0.1008, 0.5287], ["Zr", 0.235, 0.9842, 0.9157], ["Zr", 0.5048, 0.9278, 0.6206], ["O", 0.2434, 0.5676, 0.4537], ["Zr", 0.366, 0.9622, 0.2058], ["O", 0.1167, 0.3207, 0.602], ["O", 0.7251, 0.2807, 0.5039], ["Zr", 0.2553, 0.4581, 0.6303], ["O", 0.3652, 0.4225, 0.7898], ["O", 0.7797, 0.8721, 0.9848], ["Zr", 0.7356, 0.2175, 0.039], ["O", 0.6555, 0.5613, 0.8519], ["O", 0.8533, 0.3618, 0.7234], ["O", 0.0468, 0.6053, 0.2711], ["Zr", 0.731, 0.1977, 0.6745], ["Zr", 0.1038, 0.7419, 0.7675], ["O", 0.2505, 0.6281, 0.707], ["O", 0.1045, 0.4291, 0.11], ["Zr", 0.2113, 0.5116, 0.2769], ["O", 0.2512, 0.055, 0.3166], ["O", 0.8378, 0.5313, 0.1604], ["Zr", 0.6498, 0.1482, 0.3802], ["O", 0.4191, 0.569, 0.2721], ["O", 0.6512, 0.4969, 0.3482], ["O", 0.5034, 0.829, 0.2145], ["O", 0.8176, 0.9042, 0.5489], ["O", 0.6785, 0.2667, 0.2227], ["O", 0.3683, 0.0458, 0.5376], ["O", 0.9846, 0.6248, 0.6907], ["O", 0.5988, 0.3416, 0.7065], ["Zr", 0.0082, 0.5867, 0.068], ["Zr", 0.6457, 0.7673, 0.8693], ["Zr", 0.2712, 0.154, 0.6618], ["O", 0.2749, 0.8299, 0.8239], ["O", 0.6186, 0.0789, 0.5625], ["O", 0.4894, 0.0735, 0.3202], ["O", 0.9097, 0.1318, 0.6834], ["Zr", 0.7419, 0.7424, 0.5474], ["O", 0.0056, 0.2194, 0.2453], ["Zr", 0.5303, 0.4194, 0.8729], ["O", 0.627, 0.6764, 0.0572], ["O", 0.3011, 0.8138, 0.3351], ["O", 0.5134, 0.7587, 0.7323], ["O", 0.7705, 0.7366, 0.7306], ["O", 0.1104, 0.8861, 0.6406], ["Zr", 0.8331, 0.5471, 0.7474], ["Al", 0.3799, 0.2447, 0.0463], ["O", 0.05, 0.879, 0.4241], ["O", 0.5266, 0.8716, 0.9762], ["Zr", 0.0158, 0.2807, 0.7712], ["Zr", 0.5416, 0.4006, 0.216], ["O", 0.1376, 0.4164, 0.8015], ["Zr", 0.6703, 0.8849, 0.1459], ["Zr", 0.9558, 0.9329, 0.0297], ["O", 0.8683, 0.5768, 0.9364], ["Zr", 0.9698, 0.992, 0.5692], ["O", 0.3489, 0.8107, 0.5677], ["O", 0.2551, 0.5984, 0.1145], ["Zr", 0.5948, 0.4226, 0.5335], ["Zr", 0.3561, 0.2036, 0.3844], ["O", 0.7871, 0.7889, 0.2411], ["O", 0.7459, 0.0278, 0.2822], ["O", 0.9815, 0.9549, 0.2167], ["O", 0.7064, 0.1658, 0.8614], ["Zr", 0.8361, 0.5197, 0.3458], ["Zr", 0.4122, 0.7018, 0.0919], ["O", 0.4513, 0.54, 0.5581], ["O", 0.4254, 0.4277, 0.0419], ["Al", 0.37, 0.7104, 0.7787], ["O", 0.8773, 0.1119, 0.0894], ["Zr", 0.0486, 0.257, 0.4292], ["Zr", 0.2254, 0.9194, 0.4712], ["O", 0.0566, 0.8859, 0.8838], ["Al", 0.9023, 0.0857, 0.2615], ["Zr", 0.542, 0.0505, 0.9059], ["Zr", 0.2496, 0.4795, 0.9468], ["O", 0.2347, 0.2845, 0.9927], ["O", 0.1487, 0.1323, 0.7987], ["O", 0.3678, 0.0734, 0.0392], ["O", 0.5149, 0.3106, 0.3948], ["Zr", 0.4083, 0.6808, 0.4383], ["O", 0.0014, 0.7658, 0.1013], ["O", 0.6307, 0.0671, 0.0724], ["Zr", 0.9644, 0.7842, 0.2909], ["O", 0.1106, 0.0581, 0.0363], ["O", 0.5038, 0.2392, 0.939], ["O", 0.9452, 0.4021, 0.4211], ["O", 0.2096, 0.3295, 0.3491], ["Al", 0.7339, 0.5535, 0.0291], ["O", 0.9214, 0.1134, 0.4265], ["O", 0.6217, 0.953, 0.768], ["O", 0.9434, 0.287, 0.9468], ["O", 0.8714, 0.6784, 0.4291], ["O", 0.5719, 0.7941, 0.4913], ["O", 0.296, 0.8489, 0.074], ["O", 0.3841, 0.0491, 0.7819], ["Zr", 0.0655, 0.2374, 0.0722], ["O", 0.4012, 0.6265, 0.9163], ["O", 0.3498, 0.2933, 0.5686], ["O", 0.6622, 0.406, 0.0368], ["O", 0.4004, 0.2711, 0.2057], ["O", 0.7309, 0.5467, 0.578], ["O", 0.1182, 0.62, 0.9213]]}, "structure_after_r2scan": {"lattice_angstrom": [[11.19, -0.352, -0.152], [-0.352, 10.418, 0.06], [-0.152, 0.06, 11.062]], "sites_fractional": [["O", 0.146, 0.0965, 0.5239], ["Zr", 0.2359, 0.9377, 0.9511], ["Zr", 0.5077, 0.9332, 0.6044], ["O", 0.2325, 0.5825, 0.4418], ["Zr", 0.3875, 0.9479, 0.2254], ["O", 0.0652, 0.3526, 0.5714], ["O", 0.7329, 0.3309, 0.4837], ["Zr", 0.2407, 0.4529, 0.5814], ["O", 0.4099, 0.402, 0.8455], ["O", 0.765, 0.9173, 0.9651], ["Zr", 0.7281, 0.2108, 0.0816], ["O", 0.6516, 0.5657, 0.8608], ["O", 0.8265, 0.3586, 0.7417], ["O", 0.0864, 0.6332, 0.232], ["Zr", 0.7088, 0.1797, 0.7056], ["Zr", 0.1064, 0.725, 0.76], ["O", 0.2502, 0.5939, 0.7143], ["O", 0.0841, 0.4109, 0.1451], ["Zr", 0.2131, 0.5094, 0.2585], ["O", 0.2637, 0.0472, 0.3234], ["O", 0.8343, 0.5581, 0.1757], ["Zr", 0.6539, 0.1786, 0.3856], ["O", 0.4015, 0.5752, 0.2812], ["O", 0.6268, 0.5446, 0.3786], ["O", 0.5172, 0.8181, 0.2033], ["O", 0.8396, 0.8753, 0.554], ["O", 0.6763, 0.3287, 0.2405], ["O", 0.3653, 0.0461, 0.5595], ["O", 0.9919, 0.5793, 0.7068], ["O", 0.589, 0.3256, 0.7003], ["Zr", 0.0118, 0.5689, 0.0517], ["Zr", 0.6547, 0.7741, 0.8616], ["Zr", 0.2539, 0.1589, 0.6954], ["O", 0.2715, 0.8249, 0.8092], ["O", 0.6383, 0.0836, 0.5476], ["O", 0.4955, 0.0787, 0.3321], ["O", 0.8761, 0.1275, 0.6907], ["Zr", 0.7409, 0.7395, 0.4766], ["O", 0.0339, 0.1666, 0.24], ["Zr", 0.5766, 0.3796, 0.8835], ["O", 0.6713, 0.7124, 0.0483], ["O", 0.3171, 0.8177, 0.3485], ["O", 0.5215, 0.7745, 0.7252], ["O", 0.7997, 0.7566, 0.7721], ["O", 0.0987, 0.8592, 0.6169], ["Zr", 0.825, 0.5631, 0.7592], ["Al", 0.3652, 0.2299, 0.0769], ["O", 0.0552, 0.8735, 0.3734], ["O", 0.5119, 0.8653, 0.9602], ["Zr", 0.0004, 0.2963, 0.7433], ["Zr", 0.5207, 0.4341, 0.2471], ["O", 0.1973, 0.3428, 0.7534], ["Zr", 0.6867, 0.8787, 0.1439], ["Zr", 0.9441, 0.933, 0.9983], ["O", 0.8659, 0.5728, 0.9438], ["Zr", 0.9755, 0.0016, 0.5953], ["O", 0.3473, 0.7956, 0.5802], ["O", 0.2924, 0.5382, 0.0863], ["Zr", 0.5906, 0.44, 0.5504], ["Zr", 0.3538, 0.1973, 0.4063], ["O", 0.7574, 0.802, 0.3014], ["O", 0.7635, 0.1089, 0.2591], ["O", 0.8962, 0.9342, 0.1816], ["O", 0.6687, 0.1883, 0.8881], ["Zr", 0.8063, 0.4687, 0.3405], ["Zr", 0.4319, 0.6823, 0.0688], ["O", 0.4338, 0.532, 0.5592], ["O", 0.5483, 0.5146, 0.0879], ["Al", 0.3709, 0.7166, 0.7493], ["O", 0.8887, 0.1512, 0.0353], ["Zr", 0.0546, 0.2503, 0.4121], ["Zr", 0.2131, 0.9107, 0.4693], ["O", 0.058, 0.8642, 0.8742], ["Al", 0.9115, 0.063, 0.281], ["Zr", 0.5179, 0.0546, 0.927], ["Zr", 0.2608, 0.4688, 0.9031], ["O", 0.241, 0.2885, 0.005], ["O", 0.086, 0.1162, 0.7454], ["O", 0.3576, 0.0595, 0.0704], ["O", 0.513, 0.3115, 0.4182], ["Zr", 0.4125, 0.6815, 0.4392], ["O", 0.9778, 0.7612, 0.0787], ["O", 0.6114, 0.0501, 0.0939], ["Zr", 0.9516, 0.7565, 0.2696], ["O", 0.1058, 0.046, 0.0242], ["O", 0.5049, 0.2475, 0.0112], ["O", 0.9473, 0.3752, 0.3481], ["O", 0.2191, 0.3387, 0.3753], ["Al", 0.7322, 0.5558, 0.0404], ["O", 0.9244, 0.0969, 0.439], ["O", 0.5891, 0.0126, 0.7581], ["O", 0.0252, 0.3526, 0.9157], ["O", 0.8799, 0.6357, 0.411], ["O", 0.5664, 0.8047, 0.4809], ["O", 0.2984, 0.8212, 0.0845], ["O", 0.3435, 0.0736, 0.8369], ["Zr", 0.0644, 0.2363, 0.0607], ["O", 0.3952, 0.6387, 0.8975], ["O", 0.331, 0.2884, 0.5751], ["O", 0.7231, 0.3871, 0.0135], ["O", 0.3835, 0.2936, 0.2229], ["O", 0.7144, 0.5812, 0.6006], ["O", 0.1268, 0.6099, 0.9205]]}, "run_times": ["r²SCAN and HSE06 on the channel's crystal in our DFT code (8 atoms): 26 s on 16 vCPUs (Intel Xeon).", "melt, quench and vibrations of the glass with PET-MAD, 6 runs (103 atoms): 2,084 to 2,220 s each on 4 vCPUs (AMD EPYC).", "r²SCAN relaxation of the glass in our DFT code, 6 runs (103 atoms): 127 to 911 s each on 16 vCPUs (AMD EPYC, Intel Xeon).", "levels of the glass in our DFT code, once with HSE06 and twice with dielectric-dependent PBE0, 6 runs (103 atoms): 203 to 425 s each on 16 vCPUs (AMD EPYC, Intel Xeon).", "melt and quench of the insulator on the channel with PET-MAD, 10 runs (216 atoms): 634 to 1,511 s each on 16 vCPUs (AMD EPYC, Intel Xeon).", "r²SCAN relaxation of the stack in our DFT code, 10 runs (216 atoms): 93 to 169 s each on 16 vCPUs (AMD EPYC, Intel Xeon)."]}